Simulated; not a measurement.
{"property": "energy of a planar fault", "host": "ZnS", "host_structure": "wurtzite", "fault": "inclusion of four cubically stacked layers on (0 0 0 1)", "series": ["The inclusion of four cubically stacked layers on (0 0 0 1) in wurtzite crystals", "Planar faults in wurtzite ZnS"], "definition": "The energy is the excess over the perfect crystal, for each unit of the fault's area. The energy is the whole inclusion's, with both its faces. A negative energy means that the faulted crystal lies below the perfect one.", "method": "r²SCAN, with plane waves and PAW, in a periodic cell of 36 atoms with no vacuum, and one fault in its 56 Å. The stacking defines the structure, so none was searched for. The atoms and the cell relaxed along the normal, keeping the threefold symmetry. The plane waves faded out smoothly about a cutoff of 360 eV, with Gaussian smearing of 0.01 eV, and energies are taken to zero width. It was relaxed on 7×7×1 (generalised) k-points, and its energy is on 12×12×1. The DFT code's search for lower electronic states ran on each final structure, and included magnetic ones. HSE06, PBEsol and LDA repeated it as single points on r²SCAN's structures, at 300, 300 and 300 eV. The structures were scaled by 0.994 for PBEsol and 0.983 for LDA, which brings the pure host to that functional's own volume. HSE06 took the coarser mesh, and its energies add r²SCAN's change from that to the finer one. TASK gave band edges alone. There is no spin–orbit coupling, and no vibration or temperature. Neighbours are listed out to 2.85 Å, or to 1.22 times the nearest one's distance if that is more.", "known_errors": "Against measured intrinsic, I2 and single Shockley faults in 20 semiconductors, the median error was 10% (6 mJ/m²) in r²SCAN, 11% in HSE06, 18% in PBEsol and 29% in LDA. r²SCAN missed by a factor of 1.7 to 4.6 in ZnO, where it was low, and in GaN, InN, BeO, ZnS and ZnSe, where it was high. Other stackings' energies weren't checked. Cells half as long again moved 14 faults' energies by 1.2 mJ/m² (0.5%) on average, and at most by 9 (2.5%).", "fault_energy_mJ_per_m2": {"r2SCAN": -26.0, "HSE06": -12.7, "PBEsol": -27.2, "LDA": -34.9}, "agreement": "The methods agree on the sign. They span 22.2, or 88% of their mean size.", "band_edges": {"about": "These are one-electron levels of the repeated cell, with no exciton. Each shift is from the perfect crystal's edge, aligned by the atoms' potentials midway between faults, and a narrowing over the gap means that the bands overlap. r²SCAN looked for the edges at the crystal's valleys and along lines of the plane's zone, and the other functionals took its best k-points, which are in the cell's first two reciprocal vectors. A share is a level's within 10 Å of a fault's middle, where 39% of the atoms lie. A level that the fault binds weakly or repels depends on the faults' spacing, and on the field that their steps of potential leave between them. A shift away from the gap comes from the repetition, and a lone fault has none. Against 12 measured falls of an exciton's energy at stacking faults, HSE06's narrowing had a median error of 23% (0.03 eV). It was within 15% for six of seven faults in 4H-SiC and 78% too large for the (4,1) fault, and 31 to 52% too small in GaN, ZnO and GaAs. Other boundaries' levels weren't checked. Cells half as long again moved five narrowings by 0.02 eV (14%) on average, and more than doubled 3C-SiC's, which is polar.", "HSE06": {"perfect_gap_eV": 3.443, "narrowing_eV": 0.025, "last_filled_level": {"shift_eV": 0.0, "share_near_a_fault": 0.27, "k_in_the_plane": [0.0, 0.0]}, "first_empty_level": {"shift_eV": -0.026, "share_near_a_fault": 0.51, "k_in_the_plane": [0.0, 0.0]}}, "r2SCAN": {"perfect_gap_eV": 2.784, "narrowing_eV": 0.025, "last_filled_level": {"shift_eV": -0.001, "share_near_a_fault": 0.29, "k_in_the_plane": [0.0, 0.0]}, "first_empty_level": {"shift_eV": -0.026, "share_near_a_fault": 0.51, "k_in_the_plane": [0.0, 0.0]}}, "TASK": {"perfect_gap_eV": 4.0, "narrowing_eV": 0.044, "last_filled_level": {"shift_eV": 0.003, "share_near_a_fault": 0.33, "k_in_the_plane": [0.0, 0.0]}, "first_empty_level": {"shift_eV": -0.041, "share_near_a_fault": 0.59, "k_in_the_plane": [0.0, 0.0]}}, "agreement_on_the_narrowing": "The methods agree on the sign. They span 0.019, or 61% of their mean size."}, "rise_in_an_electron's_potential_energy_across_the_fault_towards_the_cation_face_eV": {"r2SCAN": -0.043, "HSE06": -0.057, "PBEsol": -0.032, "LDA": -0.014}, "at_the_fault_r2SCAN": {"energy_for_each_cell_of_the_plane_meV": -20.3, "area_of_that_cell_ang2": 12.55, "on_the_coarser_mesh_mJ_per_m2": -25.9, "expansion_along_the_normal_ang": -0.035, "before_relaxing_mJ_per_m2": -25.2, "layers_by_cubic_or_hexagonal_stacking": "hhhhhhhcccchhhhhhh", "nearest_inequivalent_atoms": [{"element": "S", "height_ang": -3.51, "stacking": "cubic", "neighbours_ang": "4 Zn at 2.333", "bader_charge_e": -0.97}, {"element": "Zn", "height_ang": -2.73, "stacking": "cubic", "neighbours_ang": "4 S at 2.333", "bader_charge_e": 0.97}, {"element": "S", "height_ang": -0.39, "stacking": "cubic", "neighbours_ang": "4 Zn at 2.333", "bader_charge_e": -0.97}, {"element": "Zn", "height_ang": 0.39, "stacking": "cubic", "neighbours_ang": "4 S at 2.333", "bader_charge_e": 0.97}, {"element": "S", "height_ang": 2.72, "stacking": "cubic", "neighbours_ang": "4 Zn at 2.333", "bader_charge_e": -0.97}, {"element": "Zn", "height_ang": 3.5, "stacking": "cubic", "neighbours_ang": "4 S at 2.333", "bader_charge_e": 0.97}]}, "perfect_crystal_r2SCAN": {"space_group": "P6_3mc (186)", "unstrained_cell_to_which_the_indices_refer": {"a_ang": 3.807, "b_ang": 3.807, "c_ang": 6.246, "alpha": 90.0, "beta": 90.0, "gamma": 120.0}, "bulk_modulus_at_fixed_shape_and_sites_GPa": 78, "unstrained_gap_eV": 2.78, "atoms": [{"element": "S", "neighbours_ang": "4 Zn at 2.335", "bader_charge_e": -0.98}, {"element": "Zn", "neighbours_ang": "4 S at 2.335", "bader_charge_e": 0.98}]}, "structure_r2SCAN": {"space_group": "R3m (160)", "cell_ang": [[3.807, 0.0, 0.0], [1.903, 3.297, 0.0], [-1.903, 1.099, 56.181]], "atoms_ang": ["Zn 0.000 0.000 0.018", "S 1.903 3.297 2.356", "Zn 1.903 1.099 3.141", "S 1.903 1.099 5.479", "Zn 1.903 3.297 6.265", "S 1.903 3.297 8.602", "Zn 1.903 1.099 9.388", "S 1.903 1.099 11.725", "Zn 1.903 3.297 12.511", "S 1.903 3.297 14.849", "Zn 1.903 1.099 15.634", "S 1.903 1.099 17.972", "Zn 1.903 3.297 18.757", "S 1.903 3.297 21.095", "Zn 1.903 1.099 21.876", "S 1.903 1.099 24.210", "Zn 3.807 2.198 24.990", "S 3.807 2.198 27.324", "Zn 1.903 3.297 28.104", "S 1.903 3.297 30.438", "Zn 1.903 1.099 31.218", "S 1.903 1.099 33.552", "Zn 0.000 2.198 34.336", "S 0.000 2.198 36.675", "Zn 1.903 1.099 37.460", "S 1.903 1.099 39.798", "Zn 0.000 2.198 40.583", "S 0.000 2.198 42.921", "Zn 1.903 1.099 43.706", "S 1.903 1.099 46.044", "Zn 0.000 2.198 46.830", "S 0.000 2.198 49.167", "Zn 1.903 1.099 49.953", "S 1.903 1.099 52.290", "Zn 0.000 2.198 53.076", "S 0.000 2.198 55.414"]}, "run_times": ["r²SCAN relaxation of the perfect crystal, in the DFT code (4 atoms): 10 s on 8 vCPUs (AMD EPYC).", "r²SCAN relaxation of a fault, with single points of it and of the perfect crystal, in the DFT code (36 atoms): 210 s on 16 vCPUs (Intel Xeon).", "HSE06 single points on r²SCAN's structures, in the DFT code (36 atoms): 711 s on 16 vCPUs (AMD EPYC 9755).", "PBEsol search for the perfect crystal's volume, in the DFT code (4 atoms): 4 s on 8 vCPUs (AMD EPYC).", "PBEsol single points on r²SCAN's structures, in the DFT code (36 atoms): 106 s on 16 vCPUs (AMD EPYC 9755).", "LDA search for the perfect crystal's volume, in the DFT code (4 atoms): 4 s on 8 vCPUs (AMD EPYC).", "LDA single points on r²SCAN's structures, in the DFT code (36 atoms): 128 s on 16 vCPUs (AMD EPYC 9755).", "TASK single points on r²SCAN's structures, in the DFT code (36 atoms): 301 s on 16 vCPUs (Intel Xeon)."]}